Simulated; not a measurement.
{"formula": "Hf4Fe3Al16", "space_group": "P4/mmm", "property": "relaxed structure and formation energy", "method": {"name": "r²SCAN", "program": "dft", "known_error": "On magnetic metals in our tests, it missed measured formation enthalpies by 0.08 eV per atom and volumes by 2% on average. Its competing phases and elements may have used any of our builds. Put on one zero, their energies agreed within 0.13 meV per atom in nine of ten, but about one magnetic run in fifty ended in another state."}, "notes": ["A learned potential took the relaxation's first steps, and DFT finished it. No distortion of lower symmetry was looked for, except any that an order of spins or orbitals brings, so the crystal may be unstable against one.", "The values with spin–orbit coupling rest on a further run, with no atom moved and the spins started along c. All the others leave it out.", "The hull is built from a list of measured and predicted phases of these elements, in the same method. Most of those were relaxed by a learned potential and then loosely by DFT, which in a few left the potential's cell as it was.", "In our tests the cohesive energies of 22 transition metals missed by 0.4 eV per atom on average, and a compound carries its elements' errors in proportion.", "The states at the Fermi level are averaged over about 0.1 eV.", "A label such as Fe1 counts that element's sites, in the structure's order.", "The formation energy is relative to hcp Hf, ferromagnetic bcc Fe and fcc Al.", "Our list of phases has no other structure of this formula, so none was compared.", "r²SCAN puts the magnetic metals Cr, Fe and Co too low in energy beside many of their compounds, so one that has been made can seem unstable, most of all where that element is among its competing phases. In our tests, the formation energies of CoSb, Co₂P, Zr₂Co, HfCo₂, FeGe, FeSi and Cr₃Si lay about 0.1 to 0.2 eV per atom above measured ones, but those of Pt's alloys with Cr or Fe (CrPt₃, FePt, FePt₃ and Fe₃Pt) lay about as far below.", "r²SCAN can give a metal moments that are too large, or that the real one lacks, and can choose the wrong order."], "caution": "Some of these results are doubtful; see the notes after them.", "values": {"formation_energy_eV_per_atom": -0.306, "energy_above_hull_meV_per_atom": 93, "cohesive_energy_eV_per_atom": 4.52, "band_gap_eV": 0.0, "states_at_fermi_level_per_eV_per_atom": 0.3, "unenhanced_sommerfeld_coefficient_mJ_per_K2_per_mol_of_atoms": 0.7, "density_g_per_cm3": 5.94, "volume_Å3_per_atom": 15.96, "magnetic_order": "antiferromagnetic", "kind_of_order_is_decided_in_this_method": false, "net_moment_μB_per_formula_unit": 0.0, "formation_energy_with_spin_orbit_eV_per_atom": -0.304, "band_gap_with_spin_orbit_eV": 0.0, "states_at_fermi_level_with_spin_orbit_per_eV_per_atom": 0.29, "dimensions_of_bonding": 3, "is_polar": false, "nearest_neighbours_Å": {"Fe–Al": 2.28, "Al–Al": 2.54, "Hf–Al": 2.9}, "neighbours": {"Hf": "12 Al (4 at 2.90, 4 at 2.92 and 4 at 2.94 Å) and 1 Fe at 3.31 Å", "Fe1": "6 Al (4 at 2.28 and 2 at 2.29 Å) [octahedron]", "Fe2": "8 Al at 2.42 Å and 2 Hf at 3.31 Å", "Al1 and Al3": "1 Fe at 2.28 to 2.29 Å, 4 Al at 2.61 to 2.78 Å and 4 Hf at 2.92 to 2.94 Å", "Al2": "8 Al (4 at 2.78 and 4 at 2.89 Å) and 4 Hf at 2.92 Å [cuboctahedron]", "Al4": "2 Fe at 2.42 Å, 7 Al at 2.54 to 2.93 Å and 2 Hf at 2.90 Å"}, "lowest_mixture_of_other_formulas": [{"formula": "HfAl3", "space_group": "I4/mmm", "share_of_atoms": 0.571, "formation_energy_eV_per_atom": -0.439, "structure_is_from": "the Materials Project"}, {"formula": "HfFe4Al8", "space_group": "I4/mmm", "share_of_atoms": 0.406, "formation_energy_eV_per_atom": -0.354, "structure_is_from": "the Materials Project"}, {"formula": "Fe4Al13", "space_group": "C2/m", "share_of_atoms": 0.023, "formation_energy_eV_per_atom": -0.221, "structure_is_from": "the Materials Project"}], "energy_above_that_mixture_meV_per_atom": 93}, "structure": {"cell": {"a": 5.831, "c": 10.797}, "sites": [["Hf", "4i", 0, 0.5, 0.1935], ["Fe", "1a", 0, 0, 0], ["Fe", "2e", 0, 0.5, 0.5], ["Al", "2g", 0, 0, 0.2125], ["Al", "2h", 0.5, 0.5, 0.1931], ["Al", "4j", 0.2764, 0.2764, 0], ["Al", "8r", 0.2515, 0.2515, 0.3824]], "relaxed_in": "r²SCAN", "before_relaxation": {"source": "a calculated one from the Alexandria database", "space_group": "P4/mmm", "cell": {"a": 5.871, "c": 10.855}, "sites": [["Hf", "4i", 0, 0.5, 0.1939], ["Fe", "1a", 0, 0, 0], ["Fe", "2e", 0, 0.5, 0.5], ["Al", "2g", 0, 0, 0.2128], ["Al", "2h", 0.5, 0.5, 0.1932], ["Al", "4j", 0.2763, 0.2763, 0], ["Al", "8r", 0.2517, 0.2517, 0.3818]]}}, "notes_on_the_results": {"notes": ["The magnetic order is undecided, since the lowest states are too close to rank with confidence."]}, "run_times": {"relaxation_and_ground_state": ["The learned potential PET-OMat, first guess at the structure, which DFT may not use (23 atoms): 10 s on 4 vCPUs (Intel Xeon).", "r²SCAN single point, 2 runs (23 atoms): 14 s (100 k-points, light settings) and 31 s (36 k-points, spin-polarised) on 4 vCPUs (AMD EPYC).", "r²SCAN single point, 19 runs (spin-polarised): from 10 s (23 atoms, 108 k-points, light settings) to 93 s (46 atoms, 144 k-points) on 16 vCPUs, summing to 9.9 min.", "r²SCAN relaxation, 4 runs (spin-polarised): from 23 s (23 atoms, 100 k-points, 5 steps) to 1.7 min (46 atoms, 50 k-points, 7 steps) on 16 vCPUs (AMD EPYC), summing to 3.3 min.", "r²SCAN single point with band energies (46 atoms, 144 k-points, bands at 58 k-points, spin-polarised): 2.2 min on 16 vCPUs (AMD EPYC).", "r²SCAN single point with density of states (46 atoms, 32 k-points, 256-point k-mesh for the density of states, spin-polarised): 50 s on 16 vCPUs (AMD EPYC).", "r²SCAN+SOC single point with density of states (46 atoms, 32 k-points, 256-point k-mesh for the density of states): 2.7 min on 16 vCPUs (AMD EPYC).", "Together these used 5.1 vCPU-hours."]}}